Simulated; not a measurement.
{"material": "amorphous SiO₂/largely crystalline HfO₂ with an oxide layer of 75% Zr and 25% Al", "family": "dipole layers between amorphous silica and largely crystalline hafnia", "design": {"dopant": "Zr", "codopant": "Al", "share": 25}, "added_cations_1e14_per_cm2": {"Al": 1.81, "Zr": 5.44}, "method": "Learned potentials made this structure. NEP89 quenched the two films, and PET-MAD relaxed them, and then, with every mass set to 25 u, melted the middle of the stack at 5000 K, held it at 3200 K for 4.5 ps, cooled it to 1400 K in 9 ps and then to 100 K, and relaxed it. r²SCAN at 500 eV (PAW, Γ point, dipole correction) then relaxed it for up to 12 steps, towards 0.12 eV/Å. Atoms tagged 0 stayed where the potentials put them, and those tagged 2 moved as one body. The undoped stacks' and crystalline oxides' values were calculated beforehand in the DFT code, with the same PAW files. A threshold shift is the vacuum step of a blank, which is the same stack with a layer of HfO₂, less this stack's.", "check_against_measurements": "This method missed its check: for six elements, differences between mean shifts were 0.32 V off, where 0.25 was allowed and predicting no change gives 0.44. That supports a large change's direction, and not its size. The other quantities are unchecked. Measured with Al alone, in other stacks: +40 mV for each 10¹⁴/cm² (Suarez-Segovia et al., IEEE Electron Device Letters), and +0.12 V for 0.56 nm of its oxide (Zheng et al., IEEE Transactions on Electron Devices, 2022). No measured shift was compared for Zr.", "limits": "There is no silicon channel, gate metal or fixed charge, and the layer was put at the interface by hand. The potentials have no explicit long-range electrostatics. PET-MAD's energies favour large dipoles more than r²SCAN's do, so it probably exaggerates differences between layers. The slab's free faces can set its gap. The melt's height is fixed by an assumed volume for each oxide, which the added thickness mostly repeats.", "note": "This is one small glass. Its step scatters from glass to glass by 0.6 to 1.2 V, depending on the layer, so only the mean of many is a prediction. A state's shares are as the DFT code divides it among the atoms, and another division would give other shares.", "zero_of_the_shifts": "The blank only adds HfO₂ to HfO₂, which should shift nothing, yet its vacuum step lies 0.26 ± 0.05 V from that of the stack with no layer, for an unknown cause. So the zero of these shifts is unsure by about that much, and those from the blank were mostly more negative than the measured ones. This layer's mean shift is negative from the blank and positive from the stack with no layer, so the calculation doesn't show which way it moves a threshold.", "threshold_shift_of_all_cells_V": {"mean": -0.049, "standard_error": 0.066, "cells": 128, "mean_from_the_stack_with_no_layer": 0.216}, "r2SCAN": {"vacuum_step_hafnia_less_silica_eV": -1.527, "slab_gap_eV": 3.861, "highest_filled_state_shares": {"Si": 0.01, "O": 0.95, "Hf": 0.04, "Zr": 0.0, "Al": 0.0}, "lowest_empty_state_shares": {"Si": 0.01, "O": 0.35, "Hf": 0.2, "Zr": 0.44, "Al": 0.01}, "threshold_shift_V": -0.875, "largest_force_left_eV_per_angstrom": 0.101, "dopants": {"Al": {"effective_coordination_number": 4.9, "oxygen_bond_angstrom": 1.863, "share_of_its_oxygens_on_Si": 0.0, "share_of_its_oxygens_on_Hf": 0.7}, "Zr": {"effective_coordination_number": 5.4, "oxygen_bond_angstrom": 2.084, "share_of_its_oxygens_on_Si": 0.48, "share_of_its_oxygens_on_Hf": 0.39}}, "Si_O_Si_bridges": 41, "oxygens_on_one_Si": 13, "O_O_bonds": 0}, "structure_from_the_learned_potentials": {"cell_angstrom": [10.5, 10.5, 29.0], "elements": "Si O O O O O Si Si Si O O Si O O O O Si O Si O O Si Si O O O Si O O Si O O Si Si O Si O Si O O Si Si Si O O O O O Si O O O O O O O O O Si O O O Si O Si O Si O O O Si O Hf Hf Hf O O O O O O O O O O O O Hf Hf Hf O O Hf Hf Hf O Hf Hf O Hf Hf O O O O O Hf O O O Hf Hf O Hf O O O Hf O Hf O O O O O O O O Hf O O O O O O Hf Hf Hf O Hf O O O O O Zr O O O O O O Zr Zr Al O Al Zr O O O O O O O Zr Zr", "tags": "11100010111010010101100000010100011110001100100101010010101101101001010122221122211221111112112221212121112211112111221221111222221221212221112211111111111111111111111", "positions_angstrom": [[9.258, 5.245, 11.407], [9.081, 5.187, 9.832], [5.719, 9.201, 13.233], [1.648, 9.165, 5.663], [3.771, 7.743, 5.285], [7.476, 1.032, 5.926], [2.939, 1.631, 11.895], [8.667, 5.42, 8.34], [6.182, 4.64, 12.209], [3.684, 3.952, 15.333], [5.716, 3.368, 11.295], [5.131, 8.196, 6.072], [9.763, 1.216, 12.922], [7.151, 5.95, 8.22], [3.136, 3.356, 7.229], [8.119, 8.095, 13.845], [9.757, 3.975, 6.317], [0.076, 4.26, 11.638], [4.71, 3.02, 7.201], [1.729, 0.598, 11.952], [1.819, 4.257, 9.488], [0.182, 9.459, 6.279], [2.316, 7.725, 5.982], [6.136, 0.165, 7.949], [9.752, 8.157, 5.942], [8.655, 4.036, 7.506], [6.038, 0.501, 6.389], [3.527, 7.676, 12.729], [9.465, 2.635, 5.512], [1.622, 4.333, 11.111], [4.958, 1.707, 6.263], [1.26, 6.576, 5.562], [10.224, 6.617, 6.127], [3.761, 6.67, 11.493], [3.946, 1.455, 10.64], [5.322, 2.222, 10.245], [6.001, 4.388, 13.792], [5.891, 5.716, 7.231], [1.317, 1.88, 8.53], [0.708, 3.971, 7.034], [6.958, 10.432, 9.3], [3.94, 1.217, 14.771], [0.189, 0.71, 8.689], [9.818, 6.382, 7.698], [7.682, 0.18, 14.268], [0.458, 9.828, 7.855], [9.933, 0.17, 5.564], [6.538, 1.126, 10.283], [9.016, 1.282, 6.28], [4.869, 10.068, 17.816], [6.062, 6.858, 6.057], [10.33, 0.504, 10.267], [9.345, 1.273, 7.9], [4.539, 5.926, 8.122], [3.644, 7.397, 10.024], [2.402, 7.455, 7.592], [7.789, 4.876, 11.99], [9.585, 5.311, 5.389], [0.138, 0.289, 11.875], [2.438, 5.643, 11.713], [4.741, 8.423, 7.643], [5.173, 5.855, 11.693], [8.915, 1.234, 14.344], [5.104, 2.772, 8.745], [7.012, 9.227, 14.163], [5.697, 9.625, 5.566], [1.774, 3.389, 8.099], [9.826, 6.639, 11.937], [5.662, 4.224, 6.631], [3.829, 1.447, 13.205], [3.788, 7.325, 8.399], [7.865, 9.268, 9.628], [4.447, 4.613, 23.275], [7.947, 9.865, 23.293], [6.197, 1.948, 22.178], [7.947, 0.833, 21.9], [2.558, 1.563, 15.623], [8.398, 2.769, 14.583], [6.199, 8.571, 23.662], [4.448, 3.36, 21.69], [7.951, 8.614, 21.708], [7.972, 10.092, 17.788], [0.602, 2.554, 17.715], [6.195, 5.76, 23.707], [6.194, 0.514, 23.714], [2.624, 2.588, 20.117], [5.704, 2.745, 17.623], [2.961, 0.009, 17.206], [4.46, 3.184, 19.262], [4.639, 8.775, 19.521], [9.695, 2.117, 20.079], [4.447, 0.832, 21.893], [9.732, 0.791, 17.703], [9.908, 6.109, 18.569], [4.446, 9.867, 23.29], [0.947, 0.834, 21.894], [0.947, 4.614, 23.28], [8.027, 8.798, 19.519], [4.449, 8.612, 21.706], [6.423, 0.845, 18.208], [7.946, 4.612, 23.278], [2.727, 7.441, 19.98], [2.697, 0.517, 23.711], [4.732, 7.153, 18.225], [6.191, 2.05, 19.999], [9.398, 4.623, 19.743], [2.699, 7.203, 22.187], [9.694, 3.321, 23.653], [9.856, 9.969, 19.426], [4.166, 6.442, 15.059], [2.795, 6.489, 18.07], [1.054, 8.92, 19.603], [9.7, 8.573, 23.663], [7.847, 3.369, 19.578], [9.231, 5.176, 16.939], [9.686, 7.484, 20.088], [7.948, 6.088, 21.895], [9.696, 1.951, 22.182], [6.517, 5.555, 16.641], [9.698, 7.204, 22.188], [2.699, 5.761, 23.708], [1.895, 5.534, 16.496], [6.326, 4.704, 19.354], [3.357, 1.928, 17.904], [3.821, 10.128, 15.213], [2.698, 3.321, 23.646], [0.942, 3.361, 21.696], [9.698, 0.516, 23.715], [2.697, 1.95, 22.176], [7.946, 3.361, 21.693], [2.771, 9.913, 19.284], [9.697, 5.761, 23.708], [0.949, 6.086, 21.894], [2.778, 8.282, 16.75], [0.947, 8.611, 21.706], [2.322, 3.314, 16.718], [0.947, 9.868, 23.289], [6.198, 7.203, 22.186], [6.196, 3.319, 23.647], [0.771, 3.344, 19.653], [0.934, 9.996, 17.271], [6.348, 9.964, 19.798], [4.448, 6.086, 21.889], [2.697, 8.573, 23.66], [7.938, 7.196, 18.1], [7.99, 6.954, 15.877], [0.83, 7.539, 18.075], [6.326, 7.445, 20.034], [2.371, 3.133, 11.864], [1.227, 5.183, 18.963], [6.399, 8.428, 15.514], [10.445, 9.307, 12.46], [4.38, 8.316, 14.471], [10.07, 7.716, 13.531], [6.295, 6.248, 18.447], [9.725, 8.03, 15.944], [0.964, 8.284, 16.383], [9.67, 4.154, 15.276], [9.086, 5.821, 14.454], [9.739, 0.903, 15.702], [5.333, 1.812, 15.277], [8.173, 2.133, 17.995], [1.07, 3.891, 14.888], [3.619, 4.558, 18.104], [1.336, 7.42, 14.647], [5.627, 3.824, 15.684], [2.47, 5.641, 14.599]]}, "structure_after_r2SCAN": {"cell_angstrom": [10.5, 10.5, 29.0], "elements": "Si O O O O O Si Si Si O O Si O O O O Si O Si O O Si Si O O O Si O O Si O O Si Si O Si O Si O O Si Si Si O O O O O Si O O O O O O O O O Si O O O Si O Si O Si O O O Si O Hf Hf Hf O O O O O O O O O O O O Hf Hf Hf O O Hf Hf Hf O Hf Hf O Hf Hf O O O O O Hf O O O Hf Hf O Hf O O O Hf O Hf O O O O O O O O Hf O O O O O O Hf Hf Hf O Hf O O O O O Zr O O O O O O Zr Zr Al O Al Zr O O O O O O O Zr Zr", "tags": "11100010111010010101100000010100011110001100100101010010101101101001010122221122211221111112112221212121112211112111221221111222221221212221112211111111111111111111111", "positions_angstrom": [[9.335, 5.196, 11.323], [9.173, 5.032, 9.761], [5.69, 9.148, 13.106], [1.648, 9.165, 5.663], [3.771, 7.743, 5.285], [7.476, 1.032, 5.926], [3.019, 1.492, 11.677], [8.667, 5.42, 8.34], [6.261, 4.614, 12.083], [3.652, 4.046, 14.751], [5.745, 3.262, 11.315], [5.131, 8.196, 6.072], [9.889, 1.269, 12.764], [7.151, 5.95, 8.22], [3.136, 3.356, 7.229], [8.116, 8.056, 13.604], [9.757, 3.975, 6.317], [0.136, 4.218, 11.626], [4.71, 3.02, 7.201], [1.836, 0.43, 11.809], [1.831, 4.302, 9.448], [0.182, 9.459, 6.279], [2.316, 7.725, 5.982], [6.136, 0.165, 7.949], [9.752, 8.157, 5.942], [8.655, 4.036, 7.506], [6.038, 0.501, 6.389], [3.712, 7.284, 12.873], [9.465, 2.635, 5.512], [1.658, 4.246, 11.063], [4.958, 1.707, 6.263], [1.26, 6.576, 5.562], [10.224, 6.617, 6.127], [3.868, 6.543, 11.432], [4.014, 1.309, 10.424], [5.392, 2.153, 10.199], [6.076, 4.655, 13.679], [5.891, 5.716, 7.231], [1.317, 1.88, 8.53], [0.708, 3.971, 7.034], [7.012, 10.397, 9.258], [4.126, 1.358, 14.47], [0.189, 0.71, 8.689], [9.818, 6.382, 7.698], [7.76, 0.175, 14.013], [0.458, 9.828, 7.855], [9.933, 0.17, 5.564], [6.651, 1.111, 10.239], [9.016, 1.282, 6.28], [5.031, 10.259, 17.496], [6.062, 6.858, 6.057], [10.317, 0.521, 10.23], [9.345, 1.273, 7.9], [4.539, 5.926, 8.122], [3.621, 7.377, 10.042], [2.402, 7.455, 7.592], [7.86, 4.813, 11.861], [9.585, 5.311, 5.389], [0.218, 0.282, 11.782], [2.543, 5.499, 11.724], [4.741, 8.423, 7.643], [5.288, 5.767, 11.393], [8.972, 1.264, 14.126], [5.104, 2.772, 8.745], [7.051, 9.232, 13.926], [5.697, 9.625, 5.566], [1.774, 3.389, 8.099], [9.915, 6.629, 11.703], [5.662, 4.224, 6.631], [4.027, 1.38, 12.897], [3.788, 7.325, 8.399], [7.9, 9.207, 9.541], [4.688, 4.738, 22.847], [8.188, 9.991, 22.865], [6.437, 2.074, 21.75], [8.188, 0.959, 21.473], [2.659, 1.642, 15.212], [8.461, 2.801, 14.306], [6.439, 8.696, 23.234], [4.688, 3.485, 21.262], [8.191, 8.74, 21.28], [8.187, 10.218, 17.457], [0.734, 2.715, 17.285], [6.435, 5.885, 23.28], [6.434, 0.64, 23.286], [2.869, 2.732, 19.692], [5.921, 2.881, 17.292], [3.12, 0.218, 16.873], [4.688, 3.363, 18.84], [4.817, 8.919, 19.132], [9.942, 2.2, 19.619], [4.688, 0.958, 21.465], [9.92, 0.938, 17.465], [10.21, 6.191, 18.148], [4.687, 9.992, 22.862], [1.187, 0.959, 21.466], [1.187, 4.74, 22.852], [8.257, 8.914, 19.131], [4.69, 8.738, 21.279], [6.634, 0.957, 17.858], [8.186, 4.738, 22.851], [2.974, 7.565, 19.503], [2.937, 0.642, 23.283], [4.97, 7.348, 17.819], [6.408, 2.204, 19.601], [9.681, 4.725, 19.35], [2.939, 7.328, 21.759], [9.934, 3.446, 23.226], [10.071, 10.057, 19.096], [4.133, 6.467, 15.329], [3.071, 6.593, 17.466], [1.286, 8.993, 19.174], [9.94, 8.698, 23.236], [8.058, 3.547, 19.156], [9.328, 5.229, 16.642], [9.966, 7.569, 19.654], [8.188, 6.214, 21.467], [9.937, 2.077, 21.754], [6.668, 5.707, 16.392], [9.939, 7.329, 21.76], [2.939, 5.887, 23.28], [1.887, 5.563, 16.117], [6.496, 4.852, 19.017], [3.51, 2.136, 17.461], [4.144, 10.309, 15.022], [2.939, 3.446, 23.218], [1.183, 3.486, 21.268], [9.938, 0.641, 23.287], [2.938, 2.075, 21.749], [8.187, 3.486, 21.265], [2.958, 10.07, 18.924], [9.937, 5.886, 23.28], [1.189, 6.211, 21.466], [2.963, 8.504, 16.28], [1.188, 8.737, 21.278], [2.396, 3.437, 16.245], [1.187, 9.993, 22.861], [6.438, 7.329, 21.759], [6.436, 3.444, 23.219], [1.017, 3.468, 19.239], [1.106, 10.115, 16.95], [6.57, 10.081, 19.427], [4.689, 6.211, 21.462], [2.938, 8.699, 23.232], [8.169, 7.293, 17.769], [8.12, 6.979, 15.602], [1.102, 7.63, 17.62], [6.537, 7.57, 19.648], [2.376, 2.957, 11.65], [1.555, 5.267, 18.55], [6.506, 8.491, 15.361], [10.44, 9.316, 12.328], [4.502, 8.329, 14.593], [10.111, 7.701, 13.322], [6.502, 6.42, 18.144], [9.848, 8.109, 15.615], [1.096, 8.452, 15.987], [9.757, 4.149, 14.991], [9.173, 5.827, 14.175], [9.834, 0.974, 15.457], [5.421, 2.126, 14.972], [8.352, 2.275, 17.616], [1.124, 4.0, 14.45], [3.98, 4.68, 17.444], [1.431, 7.532, 14.348], [5.53, 4.126, 15.54], [2.572, 5.733, 14.189]]}, "run_times": ["melt and quench of 2 cells with the learned potential PET-MAD, 64 runs (167 atoms): 2,811 to 7,148 s each on 4 vCPUs (AMD EPYC, Intel Xeon).", "r²SCAN relaxation, 128 runs (167 atoms): 130 to 963 s each on 16 vCPUs (AMD EPYC, Intel Xeon).", "HSE06 single point, 4 runs (167 atoms): 444 to 1,041 s each on 16 vCPUs (AMD EPYC, Intel Xeon)."]}